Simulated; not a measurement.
{"material": "amorphous Ga₀.₈Hf₀.₂O₁.₆ on 4H-SiC", "family": "amorphous insulators on GaN and silicon carbide", "design": {"channel": "4H-SiC", "host": "Ga", "guest": "Hf", "share": 0.2, "nitrogen": 0}, "what": "one cell of amorphous Ga₀.₈Hf₀.₂O₁.₆", "formula": "Ga36Hf9O72", "method": "Quenched from the melt with the learned potential PET-MAD, which also gave the vibrations, and relaxed with its cell in r²SCAN (our DFT code). The gap with vibrations is from one snapshot, so its difference from the gap at rest is noisy. A gap is at Γ. It passes over one filled level for every 20 anions, and up to as many empty ones that are spread over fewer than ten atoms. The optical permittivity is from r²SCAN in VASP.", "check_against_measurements": {"summary": "Barriers for holes were compared with 18 photoemission values from three groups, mostly of simple oxides on GaN. A change of insulator within one group's values was 0.63 eV off, against 1.03 eV for predicting no change, but among the metal oxides alone it was hardly better than predicting no change. Barriers for electrons failed the same check (1.6 eV off, no better than no change), and oxynitrides, the interface's own dipole and the other properties are unchecked.", "properties": {"barrier for holes": {"bar": "missed, with an error in a change of 0.63 eV, where 0.5 was allowed and predicting no change gives 1.03", "least_change_taken_as_resolved": "0.65 eV"}}, "failed": {"barrier for electrons": "an error in a change of 1.63 eV, against a bar of 0.50 and 1.60 for predicting no change"}}, "known_limit": "Against 12 measured cases on GaN and SiC, ten of this method's conduction edges were within about 0.8 eV, as often high as low. MgO's was about 3 eV too low, and that of an oxide of Al and Ti 1.5 eV too high. So a change in the barrier for electrons between insulators was no better than predicting none.", "caveats": ["By our own rule, a cell is partly crystallised if its cations' strongest Bragg peak is over half a perfect crystal's. Glassy ones have 0.15 to 0.4 of it, and some lie between.", "The hybrid's gaps of these glasses can miss those of real films by about 2 eV either way. Silica's is 9.9 eV against a measured 8.9 (Afanas'ev and Stesmans, 2000), and MgO's barriers on GaN are 2.3 eV for holes and 0.1 for electrons, against a measured 1.2 and 2.8 (Supardan and colleagues, 2019)."], "quench_ps": 14.7, "partly_crystallised": false, "density_g_cm3": 5.714, "optical_permittivity_zz": 3.428, "gap_ev": {"r2scan": 3.115, "hse06": 4.252, "dielectric_dependent_pbe0": 5.409, "dielectric_dependent_pbe0_with_vibrations": 5.258}, "cations": {"Ga": {"anions_around": 4.5, "median_bond_angstrom": 1.887}, "Hf": {"anions_around": 5.778, "median_bond_angstrom": 2.077}}, "largest_force_left_ev_angstrom": 0.041, "structure_from_learned_potential": {"lattice_angstrom": [[11.543, 0.0, 0.0], [0.0, 11.543, 0.0], [0.0, 0.0, 11.543]], "sites_fractional": [["O", 0.5975, 0.3752, 0.3625], ["Ga", 0.3523, 0.8769, 0.2364], ["O", 0.003, 0.4961, 0.6297], ["O", 0.2897, 0.1588, 0.5866], ["Ga", 0.182, 0.7996, 0.9092], ["O", 0.1953, 0.5283, 0.2222], ["Hf", 0.1787, 0.0847, 0.2198], ["Hf", 0.1712, 0.0318, 0.631], ["Ga", 0.6486, 0.1981, 0.7377], ["O", 0.9158, 0.2116, 0.4801], ["O", 0.0109, 0.5593, 0.3789], ["Ga", 0.7247, 0.4697, 0.8252], ["O", 0.6286, 0.8268, 0.543], ["Ga", 0.0453, 0.4779, 0.2432], ["O", 0.4124, 0.2159, 0.4056], ["O", 0.843, 0.3993, 0.9024], ["Ga", 0.7905, 0.2736, 0.5545], ["Ga", 0.2099, 0.8693, 0.4274], ["O", 0.2367, 0.8829, 0.5903], ["Hf", 0.5424, 0.5106, 0.0572], ["O", 0.3822, 0.8754, 0.3968], ["O", 0.944, 0.2514, 0.0149], ["O", 0.8107, 0.9406, 0.5271], ["O", 0.0073, 0.3509, 0.3284], ["O", 0.2425, 0.5463, 0.6378], ["Ga", 0.2249, 0.7116, 0.6282], ["O", 0.3174, 0.7125, 0.2195], ["O", 0.7305, 0.8539, 0.9498], ["Ga", 0.4848, 0.7794, 0.4791], ["O", 0.6297, 0.6705, 0.1011], ["O", 0.6828, 0.023, 0.7512], ["Ga", 0.7282, 0.0337, 0.2395], ["O", 0.9971, 0.0323, 0.6546], ["O", 0.0419, 0.8874, 0.4408], ["O", 0.3592, 0.0481, 0.1959], ["O", 0.1961, 0.9193, 0.2733], ["O", 0.585, 0.5485, 0.518], ["Ga", 0.453, 0.1559, 0.2641], ["Ga", 0.2342, 0.2336, 0.4498], ["O", 0.4773, 0.8554, 0.1376], ["O", 0.6702, 0.1947, 0.9135], ["Hf", 0.7209, 0.021, 0.9303], ["Ga", 0.5284, 0.53, 0.3619], ["Ga", 0.1463, 0.4203, 0.6711], ["O", 0.821, 0.42, 0.5015], ["Ga", 0.6494, 0.7247, 0.9493], ["Ga", 0.6451, 0.3021, 0.2252], ["Hf", 0.933, 0.6453, 0.7057], ["O", 0.7719, 0.5653, 0.7117], ["O", 0.2231, 0.2274, 0.2918], ["O", 0.8503, 0.8279, 0.7385], ["O", 0.8602, 0.7697, 0.3416], ["Ga", 0.9141, 0.2217, 0.3108], ["O", 0.6173, 0.1411, 0.2776], ["O", 0.5078, 0.7824, 0.8844], ["Ga", 0.2269, 0.0585, 0.9385], ["Ga", 0.4034, 0.6627, 0.8428], ["O", 0.1836, 0.7081, 0.4351], ["O", 0.4824, 0.5129, 0.2095], ["O", 0.1158, 0.0655, 0.0482], ["O", 0.4381, 0.3732, 0.6003], ["Ga", 0.7367, 0.5487, 0.5543], ["Ga", 0.335, 0.2062, 0.7267], ["O", 0.2359, 0.0914, 0.7855], ["Ga", 0.7422, 0.8343, 0.4194], ["Ga", 0.4032, 0.5401, 0.5847], ["O", 0.8455, 0.6695, 0.5417], ["O", 0.8134, 0.2352, 0.7096], ["O", 0.5025, 0.2562, 0.1403], ["O", 0.807, 0.2858, 0.2117], ["Hf", 0.9279, 0.2568, 0.8375], ["O", 0.3911, 0.7064, 0.5823], ["Hf", 0.9855, 0.7179, 0.4456], ["O", 0.375, 0.5282, 0.4204], ["Ga", 0.994, 0.4235, 0.4787], ["Ga", 0.4723, 0.3959, 0.7641], ["O", 0.539, 0.0279, 0.9766], ["O", 0.0695, 0.3175, 0.7765], ["O", 0.8433, 0.0654, 0.3399], ["O", 0.2949, 0.9131, 0.9682], ["O", 0.8991, 0.0651, 0.8847], ["Ga", 0.453, 0.8948, 0.9858], ["O", 0.4552, 0.3826, 0.9424], ["Ga", 0.7267, 0.9013, 0.6567], ["Ga", 0.5892, 0.7707, 0.2144], ["O", 0.9863, 0.6103, 0.8616], ["Ga", 0.843, 0.3727, 0.0712], ["O", 0.4818, 0.1993, 0.7847], ["Ga", 0.2693, 0.6125, 0.0983], ["O", 0.6659, 0.8938, 0.2858], ["O", 0.6403, 0.2172, 0.5667], ["O", 0.129, 0.0884, 0.465], ["O", 0.4593, 0.5536, 0.746], ["Ga", 0.2856, 0.355, 0.9389], ["O", 0.0088, 0.1273, 0.22], ["O", 0.6406, 0.5717, 0.9117], ["Ga", 0.5234, 0.2963, 0.4866], ["O", 0.1433, 0.3486, 0.5232], ["O", 0.0588, 0.7298, 0.6225], ["O", 0.6804, 0.4044, 0.0911], ["O", 0.0938, 0.9097, 0.8426], ["Hf", 0.9495, 0.0307, 0.4747], ["O", 0.6288, 0.3662, 0.7571], ["O", 0.9637, 0.4887, 0.1038], ["Ga", 0.9526, 0.1028, 0.0692], ["O", 0.5563, 0.6989, 0.3523], ["O", 0.3943, 0.6065, 0.9962], ["Ga", 0.9522, 0.9435, 0.7844], ["O", 0.195, 0.4665, 0.9972], ["O", 0.1465, 0.6909, 0.0226], ["O", 0.3172, 0.1968, 0.9744], ["Ga", 0.2694, 0.6138, 0.34], ["O", 0.799, 0.0457, 0.0935], ["Hf", 0.5042, 0.2038, 0.9747], ["Ga", 0.0575, 0.5526, 0.9846], ["O", 0.2662, 0.7281, 0.7945], ["O", 0.2962, 0.3544, 0.7769]]}, "structure_after_r2scan": {"lattice_angstrom": [[11.342, 0.062, 0.018], [0.062, 11.592, -0.115], [0.018, -0.115, 11.646]], "sites_fractional": [["O", 0.5969, 0.3757, 0.3613], ["Ga", 0.3521, 0.8753, 0.2348], ["O", 0.0068, 0.4959, 0.6328], ["O", 0.293, 0.1618, 0.5875], ["Ga", 0.1789, 0.7964, 0.9135], ["O", 0.1949, 0.5277, 0.2201], ["Hf", 0.1768, 0.0823, 0.2251], ["Hf", 0.1757, 0.0339, 0.6204], ["Ga", 0.6496, 0.1969, 0.7377], ["O", 0.9203, 0.2121, 0.4816], ["O", 0.0116, 0.5572, 0.3821], ["Ga", 0.7269, 0.4687, 0.8252], ["O", 0.6258, 0.8302, 0.5436], ["Ga", 0.0441, 0.476, 0.245], ["O", 0.4142, 0.2167, 0.4072], ["O", 0.8465, 0.4001, 0.904], ["Ga", 0.7942, 0.2753, 0.5592], ["Ga", 0.2084, 0.8665, 0.4235], ["O", 0.2368, 0.8819, 0.5861], ["Hf", 0.5426, 0.5126, 0.0554], ["O", 0.3815, 0.8736, 0.3945], ["O", 0.9436, 0.2504, 0.0174], ["O", 0.8109, 0.9401, 0.5254], ["O", 0.0096, 0.3505, 0.3296], ["O", 0.2455, 0.5468, 0.6374], ["Ga", 0.2268, 0.7116, 0.6295], ["O", 0.3191, 0.7105, 0.2192], ["O", 0.7312, 0.8554, 0.9472], ["Ga", 0.4828, 0.7802, 0.4791], ["O", 0.636, 0.6703, 0.1015], ["O", 0.6828, 0.0243, 0.7503], ["Ga", 0.7245, 0.0348, 0.2382], ["O", 0.0005, 0.0306, 0.651], ["O", 0.0386, 0.8858, 0.4379], ["O", 0.3582, 0.045, 0.1956], ["O", 0.1933, 0.9151, 0.2706], ["O", 0.5855, 0.5521, 0.5171], ["Ga", 0.4434, 0.1628, 0.2597], ["Ga", 0.2422, 0.2347, 0.4484], ["O", 0.4793, 0.853, 0.1365], ["O", 0.6701, 0.1947, 0.9138], ["Hf", 0.7212, 0.0215, 0.9291], ["Ga", 0.5317, 0.5314, 0.3611], ["Ga", 0.152, 0.4191, 0.6719], ["O", 0.8232, 0.4196, 0.5052], ["Ga", 0.6535, 0.7246, 0.952], ["Ga", 0.6404, 0.3027, 0.2217], ["Hf", 0.9345, 0.6455, 0.7083], ["O", 0.7718, 0.5649, 0.7143], ["O", 0.2297, 0.2265, 0.29], ["O", 0.8525, 0.8309, 0.7365], ["O", 0.8545, 0.7596, 0.3453], ["Ga", 0.9106, 0.225, 0.3149], ["O", 0.6114, 0.144, 0.2692], ["O", 0.509, 0.7808, 0.8876], ["Ga", 0.2171, 0.0501, 0.9329], ["Ga", 0.4044, 0.6624, 0.844], ["O", 0.1827, 0.7071, 0.4321], ["O", 0.4882, 0.5172, 0.2091], ["O", 0.116, 0.0674, 0.053], ["O", 0.4422, 0.3775, 0.5981], ["Ga", 0.7379, 0.5495, 0.558], ["Ga", 0.3317, 0.201, 0.7323], ["O", 0.2334, 0.0833, 0.781], ["Ga", 0.7371, 0.8356, 0.4182], ["Ga", 0.4085, 0.5417, 0.5838], ["O", 0.8463, 0.669, 0.5474], ["O", 0.8169, 0.2345, 0.7112], ["O", 0.4916, 0.2608, 0.1385], ["O", 0.806, 0.2902, 0.2145], ["Hf", 0.9302, 0.2555, 0.8399], ["O", 0.3928, 0.7071, 0.5834], ["Hf", 0.9847, 0.7166, 0.4481], ["O", 0.3767, 0.5297, 0.4195], ["Ga", 0.9985, 0.4239, 0.4803], ["Ga", 0.4706, 0.3964, 0.7619], ["O", 0.5369, 0.0292, 0.9769], ["O", 0.0723, 0.3146, 0.7758], ["O", 0.8363, 0.0694, 0.3427], ["O", 0.2931, 0.9102, 0.9702], ["O", 0.8991, 0.0681, 0.881], ["Ga", 0.4535, 0.8955, 0.9879], ["O", 0.4528, 0.3829, 0.9412], ["Ga", 0.7272, 0.902, 0.6549], ["Ga", 0.5914, 0.769, 0.2154], ["O", 0.9838, 0.6145, 0.8647], ["Ga", 0.8423, 0.372, 0.0726], ["O", 0.4827, 0.198, 0.7836], ["Ga", 0.2667, 0.6127, 0.0983], ["O", 0.6658, 0.8954, 0.285], ["O", 0.6431, 0.2172, 0.5664], ["O", 0.1345, 0.0849, 0.4548], ["O", 0.4625, 0.5539, 0.7463], ["Ga", 0.2816, 0.3539, 0.9362], ["O", 0.0052, 0.1276, 0.2246], ["O", 0.6432, 0.5713, 0.9142], ["Ga", 0.5271, 0.2975, 0.4859], ["O", 0.1474, 0.3475, 0.5236], ["O", 0.0599, 0.7304, 0.6241], ["O", 0.6771, 0.3988, 0.0874], ["O", 0.0903, 0.913, 0.8585], ["Hf", 0.9476, 0.0312, 0.4719], ["O", 0.63, 0.3646, 0.7582], ["O", 0.9602, 0.4896, 0.1074], ["Ga", 0.952, 0.1048, 0.0736], ["O", 0.561, 0.7006, 0.3532], ["O", 0.3929, 0.6074, 0.9957], ["Ga", 0.9556, 0.9462, 0.7816], ["O", 0.1903, 0.4669, 0.9945], ["O", 0.142, 0.6914, 0.0259], ["O", 0.3122, 0.1948, 0.9634], ["Ga", 0.271, 0.6124, 0.3369], ["O", 0.7978, 0.0465, 0.0931], ["Hf", 0.5011, 0.2051, 0.9737], ["Ga", 0.0508, 0.5541, 0.9871], ["O", 0.2643, 0.7278, 0.7962], ["O", 0.2966, 0.3543, 0.7744]]}, "run_times": ["r²SCAN and HSE06 on the channel's crystal in our DFT code (8 atoms): 8 s on 16 vCPUs (Intel Xeon).", "melt, quench and vibrations of the glass with PET-MAD, 6 runs (117 atoms): 2,492 to 3,789 s each on 4 vCPUs (AMD EPYC).", "r²SCAN relaxation of the glass in our DFT code, 6 runs (117 atoms): 137 to 521 s each on 16 vCPUs (AMD EPYC, Intel Xeon).", "levels of the glass in our DFT code, once with HSE06 and twice with dielectric-dependent PBE0, 6 runs (117 atoms): 489 to 868 s each on 16 vCPUs (AMD EPYC).", "melt and quench of the insulator on the channel with PET-MAD, 10 runs (284 atoms): 675 to 10,077 s each on 16 vCPUs (AMD EPYC, Intel Xeon).", "r²SCAN relaxation of the stack in our DFT code, 10 runs (380 atoms): 184 to 358 s each on 16 vCPUs (AMD EPYC, Intel Xeon)."]}